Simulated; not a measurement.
{"formula": "Na2InSn2Cl7", "space_group": "Imm2", "property": "band gap", "method": {"name": "HSE06, without phonons or spin–orbit coupling, but for the values that name the coupling", "program": "our DFT code", "known_error": "In our tests on 31 oxides and halides of Zn, Cd, Ga, In, Ge, Sn or Sb, HSE06's gap was nearly always narrower than the measured one, by 0.55 eV on average."}, "notes": ["The change that spin–orbit coupling makes to the gap is from HSE06 made self-consistent with it.", "Coordinates of k are in the reciprocal axes of the conventional cell."], "structure": {"cell": {"a": 5.61, "b": 22.382, "c": 5.658}, "sites": [["Na", "4d", 0, 0.2436, 0], ["In", "2a", 0, 0, 0.3796], ["Sn", "4d", 0, 0.3797, 0.5129], ["Cl", "2b", 0, 0.5, 0.6512], ["Cl", "4d", 0, 0.1149, 0.0402], ["Cl", "4d", 0, 0.2552, 0.4981], ["Cl", "4d", 0, 0.3661, 0.9598]], "relaxed_in": "r²SCAN+rVV10", "starting_structure": "a calculated one from the Alexandria database"}, "values": {"band_gap_eV": 2.68, "gap_type": "direct", "valence_top_at": "zone-boundary point k = (0.5, 0.5, 0.5)", "conduction_bottom_at": "zone-boundary point k = (0.5, 0.5, 0.5)", "least_direct_gap_eV": 2.68, "band_gap_with_spin_orbit_eV": 2.59, "least_direct_gap_with_spin_orbit_eV": 2.59}, "ground_state": {"method": "r²SCAN+rVV10", "program": "our DFT code", "energy_above_hull_meV_per_atom": 78, "band_gap_eV": 2.27, "band_gap_with_spin_orbit_eV": 2.18, "magnetic_order": "none"}, "repeats": [{"of": "relaxation and ground state", "report": ["VASP relaxed Na₂InSn₂Cl₇ again in r²SCAN+rVV10, from our DFT code's structure but with its own starting spins, with VASP's own PAW files and energies of the elements. Our DFT code's values are in brackets.", "It has space group Imm2, with a = 5.611 Å (5.610 Å), b = 22.363 Å (22.382 Å), c = 5.651 Å (5.658 Å), and no atom shifted by more than 0.029 Å within the cell.", "Formation energy: −1.436 eV per atom (−1.433).", "Volume: 29.55 Å³ per atom (29.60).", "Gap in HSE06: 2.72 eV (2.68).", "Gap in r²SCAN+rVV10: 2.31 eV (2.27).", "For the gap, VASP ran HSE06 on a coarse k-mesh. Its gap is corrected by the change in our DFT code's from that mesh to the ground state's, which is +0.02 eV."], "run_times": {"this_calculation": ["The learned potential PET-OMat, finite-difference Hessian to precondition DFT's relaxation, 2 runs (12 atoms): 8 to 10 s each on 4 vCPUs (AMD EPYC)."]}}], "run_times": {"this_property": ["Our DFT code, HSE06 single point with band energies, 2 runs (12 atoms): 7 s (9 k-points, bands at 1 k-point) and 21 s (25 k-points, bands at 5 k-points) on 16 vCPUs (Intel Xeon).", "Our DFT code, HSE06+SOC single point with band energies (12 atoms, 9 k-points, bands at 1 k-point): 45 s on 16 vCPUs (Intel Xeon).", "Together these used 19 vCPU-minutes."]}}